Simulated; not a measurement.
{"formula": "MgAl2O4", "space_group": "P3m1", "property": "elastic stiffness", "method": {"name": "r²SCAN, from the stresses under strains of about 1% with the atoms relaxed, at 0 K", "program": "dft", "known_error": "In our tests of r²SCAN on semiconductors and insulators without moments, the bulk modulus was typically 6% from the measured one (167 crystals), and the shear modulus 4%, mostly too high (57)."}, "notes": ["The constants are the independent ones, in Voigt's notation, with x along a and y in the plane of a and b.", "The first three moduli are a polycrystal's, as Hill's means of Reuss's and Voigt's bounds, and they give the sound speeds and the Debye temperature. The hydrostatic bulk modulus is a single crystal's, in the limit of zero pressure. The minimum conductivity is Cahill's estimate of what vibrations alone would carry in the same solid fully disordered, at high temperature, and isn't the crystal's.", "An elastically stable crystal can still have unstable vibrations.", "The remaining notes are on the crystal's structure and ground state.", "The gap in r²SCAN is typically 20 to 30% too narrow, by our tests."], "values": {"bulk_modulus_GPa": 199, "shear_modulus_GPa": 109, "young_modulus_GPa": 276, "poisson_ratio": 0.27, "elastically_stable": true, "elastic_constants_GPa": {"C11": 378, "C12": 126, "C13": 96.8, "C33": 400, "C44": 94.0, "C14": -42.2}, "density_g_per_cm3": 3.58, "hydrostatic_bulk_modulus_GPa": 199, "bulk_modulus_bounds_GPa": [199, 199], "shear_modulus_bounds_GPa": [99.3, 118], "universal_anisotropy_index": 0.96, "bulk_over_shear_modulus": 1.83, "young_moduli_along_x_y_z_GPa": [291, 291, 363], "linear_compressibilities_along_x_y_z_per_TPa": [1.66, 1.66, 1.7], "longitudinal_sound_speed_km_per_s": 9.81, "transverse_sound_speed_km_per_s": 5.52, "mean_sound_speed_km_per_s": 6.14, "debye_temperature_K": 865, "minimum_lattice_thermal_conductivity_W_per_m_K": 2.6}, "measured": ["Measured on MgAl2O4 (spinel, Fd-3m): Debye temperature 862 K (single crystal, 298 K, from elastic constants, natural, ordered).", "Measured on MgAl2O4 (spinel, Fd-3m): Debye temperature 863 K (single crystal, 298 K, from elastic constants, Hill average from single-crystal elastic constants, ultrasonic pulse).", "Measured on MgAl2O4 (spinel, Fd-3m): Poisson's ratio 0.26 (ceramic, Raytran spinel).", "Measured on MgAl2O4 (cubic, Fd-3m): Poisson's ratio 0.268 (polycrystal, 293 K).", "Measured on MgAl2O4 (spinel, Fd-3m): Poisson's ratio 0.26 (polycrystal, 293 K).", "Measured on MgAl2O4 (spinel, Fd-3m): Young's modulus 260 GPa (298 K).", "Measured on MgAl2O4 (Fd-3m): Young's modulus 250 GPa (ceramic).", "Measured on MgAl2O4 (spinel, Fd-3m): Young's modulus 238 GPa (ceramic, 5% porosity).", "Measured on MgAl2O4 (cubic spinel, Fd-3m): bulk modulus 194 GPa (single crystal, high-pressure single-crystal XRD).", "Measured on MgAl2O4 (spinel, Fd-3m): bulk modulus 197 GPa.", "Measured on MgAl2O4 (spinel, Fd-3m): bulk modulus 197.9 GPa (298 K, adiabatic, from single-crystal constants).", "Measured on MgAl2O4 (spinel, Fd-3m): density 3.6 g/cm³ (296 K).", "Measured on MgAl2O4 (Fd-3m): density 3.58 g/cm³ (293 K).", "Measured on MgAl2O4 (spinel, Fd-3m): density 3.58 g/cm³ (transparent ceramic).", "Measured on MgAl2O4 (spinel, Fd-3m): longitudinal speed of sound 9.94 km/s.", "Measured on MgAl2O4 (Fd-3m): longitudinal speed of sound 9.82 km/s (Voigt-Reuss-Hill average of measured elastic constants).", "Measured on MgAl2O4 (spinel, Fd-3m): shear modulus 109 GPa.", "Measured on MgAl2O4 (Fd-3m): shear modulus 108 GPa.", "Measured on MgAl2O4 (spinel, Fd-3m): shear modulus 108 GPa (single crystal, 298 K, Hill average from single-crystal elastic constants).", "Measured on MgAl2O4 (spinel, Fd-3m): transverse speed of sound 5.471 km/s (single crystal, 298 K, Hill average from single-crystal elastic constants, ultrasonic pulse).", "Measured on MgAl2O4 (spinel, Fd-3m): transverse speed of sound 5.65 km/s (isotropic polycrystalline average).", "Measured on MgAl2O4 (spinel, Fd-3m): transverse speed of sound 5.65 km/s."], "structure": {"cell": {"a": 5.713, "c": 14.005}, "sites": [["Mg", "1a", 0, 0, 0], ["Mg", "1a", 0, 0, 0.2491], ["Mg", "1a", 0, 0, 0.6223], ["Mg", "1b", "1/3", "2/3", 0.3379], ["Mg", "1b", "1/3", "2/3", 0.58], ["Mg", "1c", "2/3", "1/3", 0.9178], ["Al", "1b", "1/3", "2/3", 0.9611], ["Al", "1c", "2/3", "1/3", 0.2931], ["Al", "1c", "2/3", "1/3", 0.6696], ["Al", "3d", 0.1689, 0.8311, 0.7933], ["Al", "3d", 0.5002, 0.4998, 0.1267], ["Al", "3d", 0.8361, 0.1639, 0.458], ["O", "1a", 0, 0, 0.3857], ["O", "1a", 0, 0, 0.8584], ["O", "1b", "1/3", "2/3", 0.1967], ["O", "1b", "1/3", "2/3", 0.7219], ["O", "1c", "2/3", "1/3", 0.0558], ["O", "1c", "2/3", "1/3", 0.5405], ["O", "3d", 0.1539, 0.8461, 0.5301], ["O", "3d", 0.1845, 0.8155, 0.0472], ["O", "3d", 0.481, 0.519, 0.8726], ["O", "3d", 0.5206, 0.4794, 0.3808], ["O", "3d", 0.815, 0.185, 0.2042], ["O", "3d", 0.8369, 0.1631, 0.7171]], "relaxed_in": "r²SCAN", "starting_structure": "a calculated one from the Materials Project"}, "ground_state": {"method": "r²SCAN", "program": "dft", "energy_above_hull_meV_per_atom": 9, "magnetic_order": "none"}, "notes_on_the_results": {"notes": ["The remaining notes are on the crystal's structure and ground state.", "The crystal lies 9 meV per atom above another structure of this formula, a measured one (COD 9005807) in space group Fd-3m."]}, "run_times": {"this_property": ["r²SCAN relaxation in a fixed cell for the elastic constants, 5 runs (42 atoms, 50 k-points): from 15 s (3 steps) to 36 s (4 steps) on 16 vCPUs (AMD EPYC), summing to 2.5 min."]}}